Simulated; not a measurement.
{"formula": "Ag2SnTe2S", "space_group": "Cmc2_1", "property": "point defect", "of": {"defect": "interstitial H"}, "method": {"name": "r²SCAN+rVV10 supercell at one k-point, searched from several starting structures in PBEsol, corrected for its size, and set against HSE06's band edges", "program": "VASP 6.6.1, with our DFT code for the band edges and the permittivity, and pydefect 0.10.1 for the correction", "known_error": "Hydrogen's levels were 0.07 eV from measured ones on average in eight semiconductors; formation energies were 0.5 eV off for Schottky and Frenkel pairs, nearly all in halides, and a like calculation of neutral oxygen vacancies was 0.8 eV off."}, "notes": ["Charges from +1 to −1 were calculated, in a supercell of 48 atoms whose images lie 10.3 Å apart. There, at one mean-value k-point, away from Γ, VASP relaxed twelve defect structures with PBEsol, and then, with r²SCAN+rVV10, the best at each charge that the defect held. A relaxation stops, often at its first step in the second functional, once it is predicted to gain under 4 meV more in the first or 8 meV in the second, and that gain is counted. One that runs out of steps may have up to 50 meV left. The size correction (after Kumagai and Oba) uses a static permittivity of 12.3 to 13.9 by axis, from our DFT code's perturbation theory with r²SCAN. That functional gives this crystal a direct gap of only 0.28 eV, so the permittivity is a rough one, from a coarse k-mesh that avoids the points of high symmetry.", "H₂ is taken as no richer than at 1000 K and 1 bar, and all else is at 0 K. Steam and hydrogen's other gaseous compounds are counted only as solids at 0 K, so in a crystal that hydrogen reduces easily the true formation energy is higher.", "Only its likeliest places were calculated, so a lower one may have been missed. Only the nearest neighbours are listed, so longer bonds may be left out.", "The remaining notes are on the crystal's structure and ground state.", "r²SCAN+rVV10 puts Cu's and Ag's filled d levels too high, so such a compound's gap is typically 0.6 to 1.1 eV too narrow, and can close."], "caution": "Some of these results are doubtful; see the notes after them.", "values": {"host_band_gap_eV": 0.59, "stable_charges": [1, -1], "further_charges_may_be_stable": true, "transition_levels": [{"charges": "+1/-1", "above_valence_band_eV": 0.42, "below_conduction_band_eV": 0.17}], "formation_energy_with_fermi_level_at_valence_band_top_eV": {"+1": 1.07, "0": 1.54, "-1": 1.91}, "formation_energy_with_fermi_level_in_mid_gap_eV": 1.36, "growth_for_these_energies": {"favours_the_defect": "most", "chemical_potentials_from_elements_at_0_K_eV": {"H": -0.71}, "in_equilibrium_with": ["H₂ gas at 1000 K and 1 bar"]}}, "structure": {"cell": {"a": 13.343, "b": 7.507, "c": 7.085}, "sites": [["Ag", "8b", 0.1448, 0.1743, 0], ["Sn", "4a", 0, 0.3425, 0.4975], ["Te", "8b", 0.1694, 0.1762, 0.6142], ["S", "4a", 0, 0.3503, 0.1368]], "relaxed_in": "r²SCAN+rVV10", "starting_structure": "a calculated one from the Alexandria database"}, "ground_state": {"method": "r²SCAN+rVV10", "program": "our DFT code", "energy_above_hull_meV_per_atom": 72, "magnetic_order": "none"}, "notes_on_the_results": {"notes": ["Aligned by the mean electrostatic potential, HSE06's valence-band top lies 0.30 eV below r²SCAN+rVV10's, and its conduction-band bottom 0.14 eV above r²SCAN+rVV10's, whose gap is 0.15 eV with the supercell's settings. These values leave out spin–orbit coupling, which narrows the ground state's gap by 0.04 eV. Unless it is said below, a deep level stays put while those edges move, so its depth changes by that edge's shift.", "The level (+1/−1) takes more than one electron at once, but there the charge 0 lies 0.05 eV higher, so near that a negative U isn't shown.", "At a charge of +1, it has 1 Te at 1.74 Å and 1 Ag at 1.99 Å. At a charge of −1, it has 1 Te at 1.73 Å and 1 Ag at 2.09 Å, and one S atom has moved 1.4 Å towards it.", "At a charge of −1 the defect can capture a hole from the valence-band top, which frees 0.37 eV. Its luminescence isn't settled, since with the atoms held the charge of 0 didn't stay on the defect, so these numbers are only for information. The atoms then rearrange, by 23.7 amu^½ Å in mass-weighted distance, and give 0.22 eV to phonons, so the emission peaks at 0.15 eV. An atom moves by 1.5 Å or more, so that distance is too long if a like site lies nearer. By the forces that set off that motion, the phonons' mean energy is 8 meV, and so the Huang–Rhys factor is 27. That makes the band 0.10 eV wide at half its height in the cold, and 0.25 eV at 300 K. The two states' parabolas cross 0.02 eV up, which is the classical barrier to capture without light. Any error in HSE06's gap passes into these energies. This capture is at the level (0/−1), 0.37 eV above the valence-band top and 0.22 eV below the conduction-band bottom. That isn't among the levels above, since the state at a charge of 0 misses being stable by 0.05 eV where it comes nearest. In that state, with one unpaired electron and 53% of the atoms' spin on one Sn, one S and one Te, it has 1 Te at 1.73 Å and 1 Ag at 2.00 Å.", "Not every starting structure settled in the search for a distortion that traps an electron at a charge of +1, so a lower state at a charge of 0 may have been missed."]}, "run_times": {"this_property": ["Our DFT code, r²SCAN single point, 2 runs (12 atoms): 15 s (36 k-points) and 29 s (120 k-points) on 4 vCPUs (AMD EPYC).", "Our DFT code, r²SCAN single point with band energies (12 atoms, 72 k-points, bands at 85 k-points): 23 s on 16 vCPUs (AMD EPYC).", "Our DFT code, r²SCAN single point with band energies, 2 runs (12 atoms, 72 k-points): 23 s (bands at 4 k-points) and 27 s (bands at 12 k-points) on 4 vCPUs (AMD EPYC).", "Our DFT code, HSE06 single point with band energies, 2 runs (12 atoms, 48 k-points): 3.9 min (bands at 3 k-points) and 4.5 min (bands at 4 k-points) on 16 vCPUs (AMD EPYC).", "Our DFT code, HSE06 single point (12 atoms, 48 k-points): 3.8 min on 16 vCPUs (AMD EPYC).", "Our DFT code, r²SCAN single point with band energies (12 atoms, 64 k-points, bands at 4 k-points): 20 s on 4 vCPUs (AMD EPYC).", "Our DFT code, r²SCAN DFPT permittivity and Born charges with their ground state (12 atoms, 3×3×3 k-mesh): 4.3 min on 16 vCPUs (AMD EPYC).", "Our DFT code, r²SCAN DFPT Γ-point phonons with their ground state (12 atoms, 3×3×3 k-mesh): 34 min on 16 vCPUs (AMD EPYC).", "pydefect, finite-size charge corrections, 13 runs: 3 to 4 s each on 4 vCPUs (AMD EPYC), summing to 41 s.", "Its runs, timed or not, include those on the perfect crystal, and any on an element, but not those behind its hull of competing phases."]}}